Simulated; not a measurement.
{"series": "Loss of CO from Ni(CO)ₙ as a neutral molecule, in the gas", "what_changes": "the number of ligands, n", "about": "These values are gathered from the members' own records, and the series may have further members that aren't given here. A pair of members is compared in the methods that have both. The methods disagree on it if two put it in opposite orders, each by more than any stated margin, and it's otherwise too close to tell if one is within that margin. Signs are counted likewise. A percentage is null where the mean size is within the margin. Agreement between methods doesn't show that they're right.", "quantities": [{"quantity": "the reaction's enthalpy at 298 K, in kJ/mol", "methods_and_checks": ["Single points, in Gaussian bases, on PBE0-D3(BJ) structures, with shared vibrational and spin–orbit terms. CCSD(T) is in a triple-zeta basis, with MP2's correction to quadruple zeta. A member may never have been made. The check that follows covers only the members that are marked as within it. On 25 measured binding enthalpies of neutral ligands (mostly CO on transition metals, and amines and ethers on group 13), ωB97M-V is off by a mean of 13 kJ/mol (12%), and misses the marks that were set beforehand."], "members": [{"member": "Ni(CO)4", "note": "It's within the check. ωB97M-V's reaction energy is 29 kJ/mol below CCSD(T)'s 131 (both electronic), so the main value is unsure. The DFT code warned of Ni(CO)4 in CCSD(T) (failed full ci check), so that method's value is less sure. ", "ωB97M-V": 95.4, "PBE0-D3(BJ)": 111.9, "r²SCAN-D4": 137.7, "ωB97M(2)": 157.2, "CCSD(T)": 124.8}, {"member": "Ni(CO)3", "note": "It's within the check.", "ωB97M-V": 125.1, "PBE0-D3(BJ)": 141.9, "r²SCAN-D4": 167.1, "ωB97M(2)": 165.5, "CCSD(T)": 140.4}, {"member": "Ni(CO)2", "note": "It's within the check. CCSD(T) is unsure for Ni(CO), whose T1 diagnostic is 0.041.", "ωB97M-V": 165.7, "PBE0-D3(BJ)": 189.9, "r²SCAN-D4": 222.5, "ωB97M(2)": 204.6, "CCSD(T)": 176.2}], "agreement": {"margin": 4.0, "all methods": {"on_each_member's_sign": {"agree": 3, "disagree": 0}, "on_each_pair's_order": {"agree": 3, "disagree": 0}}, "PBE0-D3(BJ) against ωB97M-V": {"on_each_member's_sign": {"agree": 3, "disagree": 0}, "on_each_pair's_order": {"agree": 3, "disagree": 0}, "mean_difference": 19.2, "mean_absolute_difference_as_percent_of_the_mean_size": 14.9, "mean_absolute_difference_in_changes_between_members_as_percent_of_their_mean_size": 11.0}, "r²SCAN-D4 against ωB97M-V": {"on_each_member's_sign": {"agree": 3, "disagree": 0}, "on_each_pair's_order": {"agree": 3, "disagree": 0}, "mean_difference": 47.0, "mean_absolute_difference_as_percent_of_the_mean_size": 36.5, "mean_absolute_difference_in_changes_between_members_as_percent_of_their_mean_size": 21.1}, "ωB97M(2) against ωB97M-V": {"on_each_member's_sign": {"agree": 3, "disagree": 0}, "on_each_pair's_order": {"agree": 3, "disagree": 0}, "mean_difference": 47.0, "mean_absolute_difference_as_percent_of_the_mean_size": 36.5, "mean_absolute_difference_in_changes_between_members_as_percent_of_their_mean_size": 32.6}, "CCSD(T) against ωB97M-V": {"on_each_member's_sign": {"agree": 3, "disagree": 0}, "on_each_pair's_order": {"agree": 3, "disagree": 0}, "mean_difference": 18.4, "mean_absolute_difference_as_percent_of_the_mean_size": 14.3, "mean_absolute_difference_in_changes_between_members_as_percent_of_their_mean_size": 26.9}}}, {"quantity": "the length of the bond that breaks, in Å", "methods_and_checks": ["Relaxed in PBE0-D3(BJ), in the DFT code. On 33 measured gas-phase bond lengths, PBE0-D3(BJ) is off by a mean of 0.009 Å (0.5%), and passes the marks that were set beforehand."], "members": [{"member": "Ni(CO)4", "PBE0-D3(BJ)": 1.805}, {"member": "Ni(CO)3", "PBE0-D3(BJ)": 1.783}, {"member": "Ni(CO)2", "PBE0-D3(BJ)": 1.748}]}]}